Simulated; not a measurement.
{"formula": "La5Ru2Ir", "space_group": "I4/mcm", "property": "plasma frequency and Fermi velocity", "method": {"name": "r²SCAN", "program": "The DFT code and BoltzTraP2 26.3.1", "known_error": "In our tests on 28 metals, its plasma frequencies missed the measured ones by 13% in the median and were mostly too high, most of all in the magnets Fe and FeSn, at 1.7 and 2.6 times the measured."}, "notes": ["BoltzTraP2 interpolated the bands from 2266 irreducible k-points. The sums over the Fermi surface are at 300 K, without spin–orbit coupling. The plasma frequency is Drude's, unscreened. All electrons are taken to have one mean free path λ, which isn't calculated. Correlations that make electrons heavier are left out."], "values": {"plasma_frequency_eV": 2.62, "rms_fermi_velocity_1e5_m_per_s": 2.87, "resistivity_times_mean_free_path_1e-16_ohm_m2": 22.5, "lowest_plasma_frequency_eV": 2.48, "highest_plasma_frequency_eV": 2.9, "resistivity_times_mean_free_path_along_best_axis_1e-16_ohm_m2": 18.9, "resistivity_times_mean_free_path_along_worst_axis_1e-16_ohm_m2": 24.9}, "structure": {"cell": {"a": 7.7, "c": 14.015}, "sites": [["La", "4c", 0, 0, 0], ["La", "16l", 0.1746, 0.6746, 0.1391], ["Ru", "8h", 0.367, 0.867, 0], ["Ir", "4a", 0, 0, 0.25]], "relaxed_in": "r²SCAN", "starting_structure": "a calculated one from the Alexandria database"}, "ground_state": {"method": "r²SCAN", "program": "dft", "energy_above_hull_meV_per_atom": 67, "magnetic_order": "none"}, "notes_on_the_results": {"notes": ["The plasma frequency is 2.48 eV in the ab plane and 2.90 along c, with a root mean square of 2.62. On their own k-mesh, these sums have 0.83 states per eV and atom at the Fermi level.", "The resistivity times λ is 24.9 × 10⁻¹⁶ Ω m² in the ab plane and 18.9 along c, with a harmonic mean of 22.5."]}, "run_times": {"this_property": ["r²SCAN single point with band energies, 13 runs (16 atoms, 5×5×5 k-mesh): from 18 s (bands at 27 k-points) to 2.9 min (bands at 851 k-points) on 16 vCPUs (Intel Xeon), summing to 19 min.", "BoltzTraP2, band interpolation and Boltzmann transport, 6 runs (16 atoms, 10 bands): from 2 s (27 irreducible k-points) to 43 s (2,266 irreducible k-points) on 4 vCPUs, summing to 62 s.", "Together these used 5.1 vCPU-hours."]}}